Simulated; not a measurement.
{"formula": "W2N", "space_group": "P6_3/mmc", "property": "electron–phonon coupling and superconductivity", "method": {"name": "Harmonic phonons and their coupling to the electrons by linear response in PBEsol, with spin–orbit coupling, and then the isotropic Eliashberg equations, with an assumed μ* of 0.13, the conventional value (arXiv:cond-mat/9604124), which we take at the phonons' root mean square energy", "program": "dft", "known_error": "In our tests on 11 heavy superconductors it gave 0.4 to 3.4 times the measured transition temperatures, and typically 0.8 times."}, "notes": ["The mesh of phonons stands for a supercell 11 Å wide. The electrons' smearing of 0.4 eV, with which the phonons were calculated, can hide a weak charge-density wave.", "Our own script gets the gap at 0 K, which is Δ and not 2Δ, from the isotropic transition by Mitrović's fit, the coherence length from that gap, and the penetration depth from λ and the plasma energy, as means over directions for a crystal without defects.", "It's in PBEsol since the DFT code's linear response in r²SCAN doesn't take spin–orbit coupling."], "caution": "Some of these results are doubtful; see the notes after them.", "structure": {"cell": {"a": 2.85, "c": 10.33}, "sites": [["W", "4f", "1/3", "2/3", 0.6118], ["N", "2c", "1/3", "2/3", 0.25]], "relaxed_in": "r²SCAN", "starting_structure": "a calculated one from the Alexandria database"}, "values": {"electron_phonon_coupling_lambda": 0.48, "lambda_by_the_element_that_moves": {"W": 0.41, "N": 0.07}, "three_lowest_branches_share_of_lambda_percent": 27, "most_strongly_coupled_share_of_the_zone_that_gives_half_of_lambda_percent": 42, "superconducting_temperature_K": 1.3, "superconducting_temperature_at_other_mu_star_K": {"0.10": 2.4, "0.16": 0.67}, "superconducting_temperature_anisotropic_K": 1.6, "superconducting_temperature_by_mcmillans_formula_K": 1.6, "superconducting_temperature_by_allen_and_dynes_formula_K": 1.6, "superconducting_gap_meV": 0.2, "gap_spread_percent": 62, "london_penetration_depth_nm": 50, "coherence_length_nm": 310, "sommerfeld_coefficient_with_phonon_enhancement_mJ_per_K2_per_mol_of_formula_units": 5.6, "states_of_both_spins_at_fermi_level_per_eV_per_atom": 0.53, "plasma_energy_eV": 4.8, "root_mean_square_fermi_speed_1e6_m_per_s": 0.45, "coupling_weighted_logarithmic_mean_phonon_energy_meV": 22, "coupling_weighted_root_mean_square_phonon_energy_meV": 31, "lambda_times_mean_square_phonon_energy_meV2": 460, "phonon_energy_below_which_half_of_lambda_lies_meV": 20, "highest_phonon_energy_meV": 74}, "ground_state": {"method": "r²SCAN", "program": "dft", "energy_above_hull_meV_per_atom": 72, "magnetic_order": "none"}, "notes_on_the_results": {"notes": ["The values aren't for the structure given, but for the one to which it relaxes again in PBEsol without spin–orbit coupling, where its volume is 1.2% smaller.", "The anisotropic transition temperature is from equations that let the gap vary over the Fermi surface, and follow the density of states away from the Fermi level. At a quarter of that temperature, the middle 90% of the states at the Fermi level have gaps of 0.17 to 0.31 meV, a spread of 62% of their mean.", "With an eighth of the points on the mesh for the Fermi surface, λ comes out within 1%, and the transition within 0.1 K. The full mesh's density of states is within 3% of the converged one. The phonons' own mesh wasn't refined."]}, "run_times": {"this_property": ["PBEsol single point, 2 runs (6 atoms): 2 s (192 k-points) and 5 s (1,445 k-points) on 4 vCPUs (Intel Xeon).", "PBEsol relaxation, 2 runs (6 atoms): 20 s (1,445 k-points, 5 steps) and 21 s (676 k-points, 6 steps) on 4 vCPUs (Intel Xeon).", "PBEsol+SOC DFPT electron–phonon coupling with its ground state, Boltzmann resistivity and Eliashberg equations (6 atoms, 864 k-points, 32-point q-mesh, 16,384-point fine k- and q-mesh): 33 min on 60 vCPUs (AMD EPYC).", "Together these used 33 vCPU-hours."]}}